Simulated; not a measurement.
{"formula": "Cs2NaTlBi2", "space_group": "Ibam", "property": "spin–orbit splittings at the band edges", "method": {"name": "r²SCAN with spin–orbit coupling", "program": "dft", "known_error": "In our tests on 11 semiconductors with no atom heavier than tellurium, r²SCAN's split-off energies were typically 5% under the measured ones (in Carrier and Wei, arXiv:cond-mat/0403409), while its gaps are usually too narrow, and its spin splittings have had only one test against measurement (Sakano et al., arXiv:1205.3005)."}, "notes": ["The bands, and so the gap, were made self-consistent with spin–orbit coupling, with no atom moved.", "The remaining notes are on the crystal's structure and ground state.", "Without spin–orbit coupling, the gap in r²SCAN+rVV10 of a compound of Pb, Bi or Po can be far wider than the real one, as it is in PbTe and Bi₂Te₃.", "With spin–orbit coupling a gap in r²SCAN+rVV10 is usually too narrow, so it needn't be nearer the real one than the gap without."], "structure": {"cell": {"a": 7.546, "b": 17.403, "c": 7.553}, "sites": [["Cs", "8j", 0.2426, 0.1682, 0], ["Na", "4a", 0, 0, 0.25], ["Tl", "4b", 0.5, 0, 0.25], ["Bi", "8j", 0.2272, 0.4018, 0]], "relaxed_in": "r²SCAN+rVV10", "starting_structure": "a calculated one from the Alexandria database"}, "values": {"r²SCAN_gap_without_the_coupling_eV": 0.24, "r²SCAN_gap_with_the_coupling_eV": 0.0}, "ground_state": {"method": "r²SCAN+rVV10", "program": "dft", "energy_above_hull_meV_per_atom": 0, "magnetic_order": "none"}, "notes_on_the_results": {"notes": ["With the coupling any gap is under 0.05 eV in this functional, so there are no band edges to tell of.", "The remaining notes are on the crystal's structure and ground state.", "Spin–orbit coupling takes the ground state's density of states at the Fermi level from 0.00 to 0.24 per eV per atom."]}, "run_times": {"this_property": ["r²SCAN single point, 2 runs (12 atoms): 15 s (3×3×3 k-mesh) and 22 s (75 k-points) on 4 vCPUs (Intel Xeon).", "r²SCAN single point with band energies (12 atoms, 48 k-points, bands at 77 k-points): 20 s on 16 vCPUs (Intel Xeon).", "r²SCAN single point with band energies (12 atoms, 48 k-points, bands at 17 k-points): 27 s on 4 vCPUs (Intel Xeon).", "r²SCAN+SOC single point with band energies (12 atoms, 32 k-points, with a search for the band edges over many further k-points): 2.0 min on 16 vCPUs (Intel Xeon).", "Together these used 42 vCPU-minutes."]}}